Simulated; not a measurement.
{"formula": "Ti4AgGaC2", "space_group": "P6_3/mmc", "property": "plasma frequency and Fermi velocity", "method": {"name": "r²SCAN", "program": "The DFT code and BoltzTraP2 26.3.1", "known_error": "In our tests on 28 metals, its plasma frequencies missed the measured ones by 13% in the median and were mostly too high, most of all in the magnets Fe and FeSn, at 1.7 and 2.6 times the measured."}, "notes": ["BoltzTraP2 interpolated the bands from 9920 irreducible k-points. The sums over the Fermi surface are at 300 K, without spin–orbit coupling. The plasma frequency is Drude's, unscreened. All electrons are taken to have one mean free path λ, which isn't calculated. Correlations that make electrons heavier are left out.", "These are the figures of the magnetic order that is given, and can change much with that order."], "caution": "The crystal's structure or ground state is in some doubt; see the notes after the results.", "structure": {"cell": {"a": 3.054, "c": 27.463}, "sites": [["Ti", "4e", 0, 0, 0.1699], ["Ti", "4f", "1/3", "2/3", 0.0862], ["Ag", "2a", 0, 0, 0], ["Ga", "2c", "1/3", "2/3", 0.25], ["C", "4f", "1/3", "2/3", 0.6279]], "relaxed_in": "r²SCAN", "starting_structure": "a calculated one, made by putting other elements into a structure from the Materials Project or the Crystallography Open Database and relaxing it with the learned potential PET-OMat"}, "values": {"plasma_frequency_eV": 3.14, "rms_fermi_velocity_1e5_m_per_s": 3.3, "resistivity_times_mean_free_path_1e-16_ohm_m2": 18.6, "lowest_plasma_frequency_eV": 1.55, "highest_plasma_frequency_eV": 3.68, "resistivity_times_mean_free_path_along_best_axis_1e-16_ohm_m2": 13.9, "resistivity_times_mean_free_path_along_worst_axis_1e-16_ohm_m2": 58.3, "spin_polarisation_of_current_percent": 5}, "ground_state": {"method": "r²SCAN", "program": "dft", "energy_above_hull_meV_per_atom": 49, "magnetic_order": "ferromagnetic", "kind_of_order_is_decided_in_this_method": false}, "notes_on_the_results": {"notes": ["The plasma frequency is 3.68 eV in the ab plane and 1.55 along c, with a root mean square of 3.14.", "The resistivity times λ is 13.9 × 10⁻¹⁶ Ω m² in the ab plane and 58.3 along c, with a harmonic mean of 18.6.", "The mean plasma frequency is 2.27 eV for the majority spin and 2.16 eV for the minority spin, which add in squares. In these sums the two spins have 0.19 and 0.29 states per eV and atom, with root-mean-square velocities of 3.82 and 2.91 × 10⁵ m/s. With one relaxation time, the current's spin polarisation is 5%, in favour of the majority spin.", "The remaining notes are on the crystal's structure and ground state.", "The magnetic order is undecided, since a rougher run with opposed spins, which are slight within the atomic spheres, ended near or below parallel spins and wasn't followed up. DFT often gives a metal weak moments that the real one lacks, so this one's may not be real."]}, "run_times": {"this_property": ["r²SCAN single point with band energies, 38 runs (16 atoms, 512 k-points, spin-polarised): from 23 s (bands at 54 k-points) to 65 s (bands at 551 k-points) on 16 vCPUs (AMD EPYC), summing to 32 min.", "BoltzTraP2, band interpolation and Boltzmann transport, 5 runs (16 atoms): from 5 s (18 bands, 54 irreducible k-points) to 21 s (19 bands, 1,280 irreducible k-points) on 4 vCPUs (AMD EPYC), summing to 47 s.", "BoltzTraP2, band interpolation and Boltzmann transport, 2 runs (16 atoms, 19 bands): 90 s (3,786 irreducible k-points) and 11 min (9,920 irreducible k-points) on 32 vCPUs (AMD EPYC).", "Together these used 15 vCPU-hours."]}}